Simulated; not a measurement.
{"material": "Pm-3m LaAlO₃(110), distorted by relaxation, on Pm-3m RuAl(110)", "what": "A dielectric film's permittivity, and the inverse capacitance of its ideal interface, calculated in r²SCAN+rVV10", "check_against_measurements": "The interface capacitance from this method failed its check against measurements, so it is only an ideal, abrupt interface's and shouldn't be taken for a real device's. On six measured capacitors it did worse than guessing, being about 60 m²/F too low for two of amorphous Al₂O₃, for which sapphire stood in, and from 7 too low to 9 too high for the others. The permittivities were far better than guessing, but also missed the bars that were set beforehand: the static one through a few crystals with soft modes, and the electronic one narrowly.", "cell": {"method": "Both lattices are from r²SCAN+rVV10 in VASP, and the electrode is strained to fit the film. This is the pair's smallest fit, whose faces needn't be those that would grow. The learned potential PET-MAD, with D3's dispersion, relaxed 32 placings and chose the endings and how the two lie. r²SCAN+rVV10 in our DFT code then relaxed the stack to 0.01 eV/Å, within any symmetry that it nearly had, and with the electrode's last 3 Å held where that potential left it. The DFT runs have no spin. It wasn't searched for unstable modes, and nothing tests whether the two would react.", "film": {"bulk_lattice_lengths_A": [3.775, 3.775, 3.775], "atoms": 80, "thickness_between_outer_atoms_A": 21.1, "plane_at_the_interface_before_relaxing": "2 O"}, "electrode": {"bulk_lattice_lengths_A": [2.979, 2.979, 2.979], "atoms": 30, "thickness_between_outer_atoms_A": 8.3, "plane_at_the_interface_before_relaxing": "3 Ru and 3 Al", "strain_in_the_plane": "+3.5% and +3.5%"}, "shortest_distance_across": "1.87 Å, from the electrode's Al to the film's O"}, "warnings": ["Some of these results are doubtful; see the notes after them."], "definitions": "The permittivity is along the film's normal. For a film of thickness t, 1/C per area is t/(ε ε₀) plus this one interface's inverse capacitance, and a capacitor's other interface adds its own. t counts from where the film would begin if all its atoms had the density of its middle, and each Å by which that plane is moved into the film adds 11.29/ε m²/F. A negative value only means that the film acts thinner than t. The added oxide thickness is the same quantity in Å of SiO₂. The electrode's imperfect screening is included. A small part of that, the Fermi level's rise within its bands, was worked out from its levels outside the program. Here t counts from 1.32 Å above the electrode's highest atom. Our DFT code's own output counts t from the input's dielectric_boundary, midway between the two sides, and lacks that small part, so it prints another value.", "with_relaxed_ions": {"method": "r²SCAN+rVV10, on 5×4 k-points with 0.15 eV of Gaussian smearing. A charged sheet over the film draws in 3×10¹² electrons per cm², and the values come from a straight line through the potential's change in the film. The ions relax in its field, at 0 K, with the film free along its normal and in shear but clamped in its plane. Constant forces cancel those that the first relaxation left.", "program": "Our DFT code (PAW, 500 eV)", "known_error": "The permittivity was a median of 4% from measurements at room temperature, on 39 crystals, but four of the five measured above 30 came out 18 to 110% too high. The inverse capacitance failed its check, and in trials on about 40 stacks a thicker film, a tighter relaxation or an electrode's finer k-mesh moved it by up to 0.8 m²/F, but for one that then fell into another structure.", "errors_from_the_lines_bend_and_any_leak_alone": {"permittivity": 0.09, "inverse_capacitance_m2_per_F": 0.02}, "static_permittivity": 27.0, "inverse_interface_capacitance_m2_per_F": 0.4, "added_oxide_thickness_A": 0.1}, "with_frozen_ions": {"method": "r²SCAN+rVV10, on 5×4 k-points with 0.15 eV of Gaussian smearing. A charged sheet over the film draws in 3×10¹² electrons per cm², and the values come from a straight line through the potential's change in the film. The ions are frozen.", "program": "Our DFT code (PAW, 500 eV)", "known_error": "The permittivity was 5% too high on average, against 36 measured crystals. This inverse capacitance wasn't compared with measurements. A k-mesh twice as fine moved it by up to 0.3 m²/F on ten electrodes. VASP repeated it within 0.5 on five of the six stacks that had a value in both codes.", "errors_from_the_lines_bend_and_any_leak_alone": {"permittivity": 0.02, "inverse_capacitance_m2_per_F": 0.1}, "electronic_permittivity": 4.45, "inverse_interface_capacitance_m2_per_F": -0.9, "added_oxide_thickness_A": -0.3}, "bulk_crystal": {"method": "The dielectric response of the film's bulk crystal in r²SCAN+rVV10, along the film's normal, at 0 K and in a fixed cell", "program": "our DFT code", "known_error": "Against measurements, the electronic value was 5% too high on average (41 crystals). The static one was a median of 5% off (43), but up to 60% too high where a mode is soft, and over three times too high in rutile.", "pressure_at_this_lattice_GPa": 0.5, "static_permittivity": 29.5, "electronic_permittivity": 4.48}, "structure": {"about": "As relaxed above. The first 80 atoms are the film's.", "cell_in_the_plane_A": [[0.0, 5.338], [-7.55, 0.0]], "symbols": "O La Al O O O La Al O O O La Al O O O La Al O O O La Al O O O La Al O O O La Al O O O La Al O O O La Al O O O La Al O O O La Al O O O La Al O O O La Al O O O La Al O O O La Al O O O La Al O O Ru Al Ru Al Ru Al Ru Al Ru Al Ru Al Ru Al Ru Al Ru Al Ru Al Ru Al Ru Al Ru Al Ru Al Ru Al", "positions_A": "-1.82 1.61 36.65; -3.71 2.59 35.73; -1.79 0.13 35.57; -3.71 5.23 35.67; -1.83 3.91 34.46; -1.70 1.19 34.12; -3.70 5.29 32.98; -1.82 2.64 32.97; -3.71 2.55 33.06; -1.80 1.37 31.54; -1.95 4.03 31.70; -3.71 2.63 30.30; -1.82 5.31 30.28; -3.71 5.41 30.20; -1.85 3.93 28.98; -1.67 1.26 28.90; -3.71 -0.05 27.61; -1.82 2.61 27.60; -3.71 2.49 27.69; -1.79 1.29 26.25; -1.97 3.96 26.28; -3.71 2.62 24.93; -1.82 -0.06 24.93; -3.71 0.07 24.85; -1.86 3.93 23.60; -1.68 1.26 23.58; -3.71 -0.06 22.26; -1.82 2.61 22.25; -3.71 2.48 22.33; -1.79 1.29 20.89; -1.95 3.95 20.94; -3.72 2.61 19.60; -1.83 5.26 19.59; -3.72 0.03 19.54; -1.84 3.92 18.28; -1.74 1.20 18.16; -3.69 -0.04 16.94; -1.83 2.63 16.97; -3.71 2.52 17.09; -1.90 3.86 15.57; -5.59 1.61 36.64; -7.48 2.60 35.71; -5.62 0.13 35.57; -7.48 5.12 35.80; -5.59 3.90 34.47; -5.71 1.18 34.11; 0.07 5.27 32.92; -5.59 2.64 32.97; -7.48 2.76 32.89; -5.61 1.40 31.52; -5.46 4.05 31.72; 0.07 2.61 30.27; -5.59 5.31 30.28; 0.07 5.18 30.37; -5.57 3.90 29.01; -5.74 1.23 28.87; 0.06 -0.06 27.59; -5.60 2.62 27.60; 0.07 2.75 27.52; -5.63 1.33 26.21; -5.45 4.00 26.32; 0.06 2.60 24.92; -5.60 -0.06 24.93; 0.07 -0.19 25.01; -5.56 3.89 23.65; -5.74 1.21 23.53; 0.06 -0.07 22.24; -5.60 2.61 22.25; 0.06 2.72 22.19; -5.63 1.34 20.83; -5.48 4.00 20.98; -7.48 2.58 19.56; -5.60 5.26 19.57; -7.49 -0.15 19.65; -5.59 3.84 18.33; -5.69 1.13 18.08; 0.04 5.21 16.89; -5.60 2.62 16.91; 0.05 2.63 16.98; -5.54 4.00 15.61; -7.51 3.91 6.00; -7.51 1.25 6.02; -6.25 0.36 8.03; -1.22 4.80 8.00; -7.51 3.91 10.05; -7.52 1.25 10.07; -6.23 0.34 12.09; -1.20 4.81 12.10; -7.47 3.93 14.15; -7.51 1.28 14.02; -2.47 0.36 6.00; -2.47 3.02 6.02; -1.22 2.13 8.03; -3.73 1.24 8.00; -2.49 0.35 10.08; -2.48 3.03 10.07; -1.26 2.16 12.12; -3.73 1.22 12.19; -2.31 0.32 14.26; -2.56 2.84 14.15; -4.99 2.13 6.00; -4.99 4.80 6.02; -3.73 3.91 8.03; -6.25 3.02 8.00; -4.97 2.13 10.07; -4.98 4.79 10.07; -3.72 3.90 12.17; -6.25 3.03 12.09; -5.15 2.12 14.21; -4.97 4.93 14.08"}, "notes_on_the_results": {"warnings": ["In the film's middle, bonds have changed by 0.07 Å rms and the spacing by +0.3%. So it is no longer quite the named crystal."]}, "run_times": ["structure search with the learned potential PET-MAD and D3 (110 atoms): 275 s on 16 vCPUs (AMD EPYC).", "r²SCAN+rVV10 relaxation of the stack in our DFT code (110 atoms): 935 s on 16 vCPUs (AMD EPYC).", "r²SCAN+rVV10 gating of the stack with frozen ions in our DFT code (110 atoms): 592 s on 16 vCPUs (AMD EPYC).", "r²SCAN+rVV10 gating of the stack with relaxed ions in our DFT code (110 atoms): 3,815 s on 32 vCPUs (AMD EPYC).", "r²SCAN+rVV10 dielectric response of the bulk crystal in our DFT code (5 atoms): 20 s on 16 vCPUs (AMD EPYC)."]}